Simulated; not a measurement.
{"formula": "Sc3RhC4", "space_group": "Immm", "property": "electron–phonon coupling and superconductivity", "method": {"name": "An attempt at harmonic phonons and their coupling to the electrons by linear response in r²SCAN, without spin–orbit coupling", "program": "dft", "known_error": "In our tests, several metals that have been made had an imaginary phonon in PBEsol, and of the 48 that didn't, three had one in r²SCAN."}, "notes": ["The remaining notes are on the crystal's structure and ground state.", "A measured crystal that otherwise matches it is reported with a distortion to a lower symmetry, which the calculated one lacks."], "structure": {"cell": {"a": 3.396, "b": 4.471, "c": 12.209}, "sites": [["Sc", "2a", 0, 0, 0], ["Sc", "4j", 0.5, 0, 0.3109], ["Rh", "2c", 0.5, 0.5, 0], ["C", "8l", 0, 0.3393, 0.3713]], "relaxed_in": "r²SCAN", "starting_structure": "a calculated one from the Materials Project"}, "values": {"electron_phonon_coupling_lambda": null, "superconducting_temperature_K": null}, "ground_state": {"method": "r²SCAN", "program": "dft", "energy_above_hull_meV_per_atom": 0, "magnetic_order": "none"}, "notes_on_the_results": {"notes": ["No value is given. In r²SCAN it has an imaginary harmonic phonon, of 6.5i meV at q = (0.4, 0.33, 1) in the reciprocal axes of the cell that is given. The crystal may distort, or be held by its atoms' own motion, or the functional may be wrong. In that phonon, Rh has 71% of the atoms' mean square displacement and Sc 26%. That displacement is 72% along a and 23% along b. Of the mean square motion between Rh and its nearest neighbours (C), 1% is along the bonds and the rest across them. The run stops at the first phonon past about 2.5i meV, so any that it hadn't reached may be more strongly imaginary."]}, "run_times": {"this_property": ["r²SCAN single point, 2 runs (8 atoms): 7 s (135 k-points) and 13 s (960 k-points) on 4 vCPUs (AMD EPYC).", "r²SCAN relaxation (8 atoms, 405 k-points, 5 steps): 12 s on 16 vCPUs (AMD EPYC).", "r²SCAN DFPT electron–phonon coupling with its ground state, Boltzmann resistivity and Eliashberg equations, stopped early after an imaginary phonon (8 atoms, 405 k-points, 15-point q-mesh): 24 min on 60 vCPUs (AMD EPYC).", "Together these used 25 vCPU-hours."]}}